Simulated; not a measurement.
{"formula": "CuFeCrTe4", "space_group": "P4_122", "property": "electric field gradients and quadrupole couplings", "method": {"name": "r²SCAN", "program": "dft", "known_error": "In our tests on 74 crystals, none a known magnet or with a U, 83 quadrupole couplings lay typically 10% from the measured ones, but small ones can be far off, and in four salts with nearly degenerate d orbitals Fe's Mössbauer splittings were mostly 1.6 to 3 times too large."}, "notes": ["The gradients are for atoms at rest. Vzz is the tensor's principal value of largest size. A coupling is the size of eQVzz/h, for the isotope's tabulated quadrupole moment Q (Stone, IAEA, INDC(NDS)-0833, 2021). A site's number counts its element's sites in the structure's order.", "Spin–orbit coupling is left out, which can move the gradients at and beside Te. In our tests it moved some heavy elements' by next to nothing, and Bi's in Bi₂Se₃ by over half.", "The remaining notes are on the crystal's structure and ground state.", "r²SCAN can give a metal moments that are too large, or that the real one lacks, and can choose the wrong order."], "caution": "Some of these results are doubtful; see the notes after them.", "structure": {"cell": {"a": 7.867, "c": 11.126}, "sites": [["Cu", "4c", 0.2454, 0.2454, 0.375], ["Fe", "4a", 0, 0.252, 0], ["Cr", "4b", 0.5, 0.2505, 0], ["Te", "8d", 0.0157, 0.2461, 0.7602], ["Te", "8d", 0.2474, 0.4872, 0.995]], "relaxed_in": "r²SCAN", "starting_structure": "a calculated one from the Open Quantum Materials Database"}, "values": {"sites": {"Cu": {"Vzz_1e21_V_per_m2": -0.42, "asymmetry": 0.95, "isotope": "63Cu", "quadrupole_coupling_size_MHz": 2.24, "highest_NQR_line_MHz": 1.28}, "Fe": {"Vzz_1e21_V_per_m2": -11.7, "asymmetry": 0.23}, "Cr": {"Vzz_1e21_V_per_m2": -0.59, "asymmetry": 0.05, "isotope": "53Cr", "quadrupole_coupling_size_MHz": 2.13, "highest_NQR_line_MHz": 1.07}, "Te1": {"Vzz_1e21_V_per_m2": -11.7, "asymmetry": 0.17}, "Te2": {"Vzz_1e21_V_per_m2": 12.2, "asymmetry": 0.28}}}, "ground_state": {"method": "r²SCAN", "program": "dft", "energy_above_hull_meV_per_atom": 49, "magnetic_order": "ferrimagnetic", "kind_of_order_is_decided_in_this_method": false}, "notes_on_the_results": {"notes": ["At Cu, a coarser mesh of k-points changes the gradient by 25%.", "By Löwdin's projections, Cu's d orbitals hold 9.77 electrons, and dxy + dx²−y² − (dxz + dyz)/2 − dz² is −0.01, with z along the axis of Vzz. These counts move charge from anions to cations, so they compare only between sites with like neighbours, and to about 0.03 electron. A positive imbalance makes Vzz more positive, but uneven p orbitals, which aren't counted, often outweigh it.", "At Fe, Cr, Te1 and Te2, a coarser mesh of k-points may change the gradient by up to a quarter, or by 0.04 × 10²¹ V/m² where it is small.", "The gradients are those of the magnetic state, whose order, uneven filling of the orbitals or slight distortion can give a site a gradient or an asymmetry that the structure's symmetry forbids. Where it makes a site's atoms differ, the largest is given. Vzz runs from −0.42 to −0.33 at Cu, from −11.7 to −10.8 at Fe, from −0.59 to −0.43 at Cr, from −11.7 to −10.7 at Te1 and from +10.7 to +12.2 at Te2. An NQR line leaves out the hyperfine field of that order, which would split it.", "Where the asymmetry is near 1, Vzz's sign and axis say little.", "The remaining notes are on the crystal's structure and ground state.", "The magnetic order is undecided, since the lowest states are too close to rank with confidence.", "In its magnetic order, a distortion strains the crystal by up to 0.2% and shifts atoms by up to 0.02 Å, which is averaged out in the structure that is given."]}, "run_times": {"this_property": ["r²SCAN single point with electric field gradients (28 atoms, 150 k-points, spin-polarised): 15 min on 32 vCPUs (Intel Xeon).", "r²SCAN single point with electric field gradients (28 atoms, 72 k-points, spin-polarised): 6.0 min on 16 vCPUs (AMD EPYC).", "r²SCAN single point (28 atoms, 192 k-points, spin-polarised): 54 min on 16 vCPUs (Intel Xeon).", "Together these used 24 vCPU-hours."]}}